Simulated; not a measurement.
{"formula": "Sc4RhZn2Al", "space_group": "R-3m", "property": "orbital make-up of the electronic states", "method": {"name": "r²SCAN, with Löwdin's projections of the states", "program": "our DFT code", "known_error": "In our tests on 61 crystals, our DFT code and VASP agreed within 0.05 eV on a centre and 1 point on a share nine times in ten, but another choice of orbitals often changes a share by 10 to 60% of itself, and typically moves a centre by 0.1 eV, or by 0.3 for an early metal's d and 0.7 for a metal's p."}, "notes": ["Our DFT code projects the states on free atoms' orbitals, made orthogonal by Löwdin's method, and our own script averages over energy, so counts and shares are approximate.", "A shell's centre is the mean energy of the middle 80% of its filled states, over all its element's atoms, and its marks are the means around their 10% and 90% points. Its count includes its share of the bonds, so a formally empty shell has one too.", "In our tests against measurement (in arXiv:1505.05245 and arXiv:2007.11150), r²SCAN put the d states of Zn and Cd 1.6 to 3.2 eV too high.", "Energies are from the Fermi level, and states are counted down to −12 eV, or −17 for Sc 3d, Zn 3d and Al 3p. A shell may have gaps between its marks, so its centre is a mean and needn't be a level. Weight in a distant band can pull a mark far out, and the centre too.", "Densities of states are of both spins, and are converged to about 5%, except beside narrow peaks and in dips. Those at the Fermi level are averaged over about 0.1 eV, so beside a steep edge they take in its tail.", "The rest of the states lies in shells that aren't named, such as most elements' outer s, or in no orbital, as between the atoms. Most metals' empty p shells aren't projected on, so their neighbours' counts and shares take in part of that weight.", "The d shell of Sc is wide enough to take in part of the neighbours' states, so its weight in the filled states and at the Fermi level can be too high."], "structure": {"cell": {"a": 4.692, "c": 22.864}, "sites": [["Sc", "6c", 0, 0, 0.1195], ["Sc", "6c", 0, 0, 0.3709], ["Rh", "3a", 0, 0, 0], ["Zn", "6c", 0, 0, 0.2452], ["Al", "3b", 0, 0, 0.5]], "relaxed_in": "r²SCAN", "starting_structure": "a calculated one from the Alexandria database"}, "values": {"filled_shells": {"Sc 3d": {"electrons_per_atom": 2.0, "centre_eV": -1.85, "lower_mark_eV": -4.5, "upper_mark_eV": -0.3}, "Rh 4d": {"electrons_per_atom": 8.4, "centre_eV": -2.78, "lower_mark_eV": -3.4, "upper_mark_eV": -2.0}, "Zn 3d": {"electrons_per_atom": 9.9, "centre_eV": -7.36, "lower_mark_eV": -7.4, "upper_mark_eV": -7.3}, "Al 3p": {"electrons_per_atom": 2.9, "centre_eV": -2.32, "lower_mark_eV": -5.4, "upper_mark_eV": -0.8}}, "states_at_the_fermi_level_per_eV_per_atom": 0.54, "mean_states_per_eV_per_atom_in_ranges_from_the_fermi_level": {"−1.5 to 0 eV": 0.57, "−0.3 to 0 eV": 0.56, "0 to 0.3 eV": 0.45, "0 to 1.5 eV": 0.88}, "shares_at_the_fermi_level_percent": {"Sc 3d": 68, "Al 3p": 7, "Rh 4d": 5, "Zn 3d": 1, "the rest": 19}, "states_at_the_fermi_level_per_eV_per_atom_of_its_element": {"Sc 3d": 0.74, "Rh 4d": 0.2, "Zn 3d": 0.018, "Al 3p": 0.29}}, "ground_state": {"method": "r²SCAN", "program": "our DFT code", "energy_above_hull_meV_per_atom": 10, "magnetic_order": "none"}, "notes_on_the_results": {"notes": ["Within 1.5 eV of the Fermi level the density of states, per eV and atom and averaged over about 0.1 eV, is highest (1.62) at +1.40 eV. Within 1.5 eV of the Fermi level it is lowest (0.40) at +0.25 eV."]}, "run_times": {"this_property": ["Our DFT code, r²SCAN single point with density of states (8 atoms, 9×9×9 k-mesh, 16×16×16 k-mesh for the density of states): 24 s on 16 vCPUs (AMD EPYC)."]}}